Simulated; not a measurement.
{"formula": "AgPt(SO4)2", "space_group": "C2/m", "property": "band gap and magnetic moments under pressure", "method": {"name": "r²SCAN, from cells of slightly less and more volume with the shape and atoms relaxed, at 0 K", "program": "dft", "known_error": "In our tests of r²SCAN on nine mostly stiff crystals without moments, the gap's dE/d ln V was on average 1.0 eV from the measured one and its dE/dP 7 meV per GPa, though a soft crystal's error per GPa can be many times that, and those tests say nothing of a magnet's slopes."}, "notes": ["The slopes leave out spin–orbit coupling, which can change them.", "The remaining notes are on the crystal's structure and ground state.", "The magnetic orders were compared without spin–orbit coupling, which is strong on Pt, and can change which is lowest.", "r²SCAN can choose the wrong magnetic order, or give one to a crystal that really has none."], "caution": "Some of these results are doubtful; see the notes after them.", "structure": {"cell": {"a": 8.401, "b": 5.118, "c": 7.344, "beta": 92.7}, "sites": [["Ag", "2a", 0, 0, 0], ["Pt", "2c", 0, 0, 0.5], ["S", "4i", 0.3643, 0, 0.2839], ["O", "4i", 0.2816, 0, 0.1075], ["O", "4i", 0.2702, 0, 0.4447], ["O", "8j", 0.0253, 0.2611, 0.7091]], "relaxed_in": "r²SCAN", "starting_structure": "a calculated one, made by putting other elements into a structure from the Materials Project or the Crystallography Open Database and relaxing it with the learned potential PET-OMat"}, "values": {"gap_slope_with_pressure_meV_per_GPa": 24.4, "gap_slope_with_log_volume_eV": -0.97, "least_direct_gap_slope_with_log_volume_eV": 0.15, "log_moment_slope_with_log_volume": -0.02, "hydrostatic_bulk_modulus_GPa": 39.9}, "ground_state": {"method": "r²SCAN", "program": "dft", "energy_above_hull_meV_per_atom": 22, "band_gap_eV": 1.17, "band_gap_with_spin_orbit_eV": 1.14, "magnetic_order": "antiferromagnetic"}, "notes_on_the_results": {"notes": ["With 2% less and more volume (steps of 0.02 in ln V), and the shape and atoms relaxed, in the same magnetic order, the pressure changes by +0.87 and −0.73 GPa, which is a bulk modulus of 39.9 GPa. Each 1% of volume changes a by 0.48%, b by 0.09% and c by 0.48%, and the angles too.", "The r²SCAN gap changes by +20 meV when squeezed and by −19 meV when stretched, so dE/d ln V is −0.97 eV and dE/dP is 24.4 meV per GPa.", "The least direct gap changes by −6 meV when squeezed and by 0 meV when stretched, so its dE/d ln V is 0.15 eV and its dE/dP is −3.7 meV per GPa. The two sides differ, so that slope is rough.", "The integral of the spin density's size, which is 0.08 μB per atom, changes by +0.03% when squeezed and by −0.03% when stretched, so d ln m/d ln V is −0.02.", "A slope of under 1 eV in the volume is within the method's error, so even its sign is unsure.", "The remaining notes are on the crystal's structure and ground state.", "Without a U, the gap in r²SCAN of a compound with moments on an open d shell can be several times too narrow."]}, "run_times": {"this_property": ["r²SCAN relaxation in a fixed cell, 7 runs (24 atoms, 135 k-points, spin-polarised): from 33 s (2 steps) to 82 s (8 steps) on 16 vCPUs (AMD EPYC), summing to 7.0 min.", "r²SCAN single point with band energies, 3 runs (24 atoms, 135 k-points, bands at 49 k-points, spin-polarised): 27 to 31 s each on 16 vCPUs (AMD EPYC), summing to 85 s.", "Together these used 2.2 vCPU-hours."]}}